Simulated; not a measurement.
{"formula": "NdCu3Fe4O12", "space_group": "Im-3", "property": "magnetic ground state among collinear orders", "method": {"name": "r²SCAN+U (U = 3 eV on Cu and 2.5 eV on Fe)", "program": "our DFT code", "known_error": "On oxides and halides with a U in our tests, it told rightly whether a magnet has a net moment or is an antiferromagnet in 158 of 184, missed measured ordered moments by 0.3 μB on average, and gave an order to 10 of 11 that really have none. Its competing phases and elements may have used one too. Put on one zero, their energies agreed within 0.13 meV per atom in nine of ten, but about one magnetic run in fifty ended in another state."}, "notes": ["The moments are spins alone, and a site's is that within a sphere whose radius is about 0.4 of its atom's shortest bond.", "The measured crystal that matches it was made under high pressure, and may be only metastable at normal pressure.", "Nd is calculated as trivalent, with its 4f electrons held in the core, so their moment and levels are left out. Its PAW file is pslibrary's, regenerated with an added f projector that was set by agreement with VASP.", "In our tests on oxides, the gap in r²SCAN with a U missed measured ones by 0.5 eV on average, and was about as often too wide as too narrow."], "caution": "Some of these results are doubtful; see the notes after them.", "structure": {"cell": {"a": 7.404}, "sites": [["Nd", "2a", 0, 0, 0], ["Cu", "6b", 0, 0.5, 0.5], ["Fe", "8c", 0.25, 0.25, 0.25], ["O", "24g", 0, 0.1668, 0.3105]], "relaxed_in": "r²SCAN+U (U = 3 eV on Cu and 2.5 eV on Fe)", "starting_structure": "a measured one from the Crystallography Open Database"}, "values": {"magnetic_order_without_4f_moments": "antiferromagnetic", "kind_of_order_is_decided_in_this_method": true, "net_moment_without_4f_moments_μB_per_formula_unit": 0.0, "site_moments_without_4f_moments_μB": {"Fe": [3.91, -3.91]}, "list_of_orders": [{"order": "the ground state's order (spins opposed in all of the Fe–Fe pairs at 3.71 Å and none at 5.25 Å)", "energy_meV_per_magnetic_atom": -190}, {"order": "spins opposed in 2/3 of the Fe–Fe pairs at 3.71 Å and 2/3 at 5.25 Å", "energy_meV_per_magnetic_atom": -135}, {"order": "spins opposed in half of the Fe–Fe pairs at 3.71 Å and half at 5.25 Å", "energy_meV_per_magnetic_atom": -102}, {"order": "spins opposed in 1/3 of the Fe–Fe pairs at 3.71 Å and half at 5.25 Å", "energy_meV_per_magnetic_atom": -72}, {"order": "parallel spins", "energy_meV_per_magnetic_atom": 0}]}, "ground_state": {"method": "r²SCAN+U", "program": "our DFT code", "energy_above_hull_meV_per_atom": 21}, "notes_on_the_results": {"notes": ["By their coarse meshes of k-points, the list's energies can be several meV off.", "Spins are opposed in all of the Fe–Fe pairs at 3.70 Å and in none at 5.24 Å. The spins form alternating (111) layers, 2.1 Å apart.", "This is the lowest state found from 15 collinear starts. The list's distances and energies, per Fe, are from rougher runs with fewer k-points, on the structure relaxed from parallel spins. With the two compared states relaxed and with the full k-points, this state lies 192 meV per Fe below parallel spins. The list leaves out further states, from −71 up. In the list, the states at −102 and 0 are metals.", "The electrons with a U may settle in several states, and this is the lowest that a search found in this cell."]}}